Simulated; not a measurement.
{"formula": "KVP2O7", "space_group": "P2_1/c", "property": "Bader charges", "method": {"name": "r²SCAN+U (U = 1 eV on V), with Bader's analysis of the density", "program": "our DFT code", "known_error": "In our tests on over 100 crystals, our DFT code's and VASP's mean charges of an element differed by 0.01 e in the median, and by about 0.3 e at most, in perchlorates, where our DFT code's match a calculation with all the electrons."}, "notes": ["Sites are numbered by element in the order of the structure's list, and are given only where an element's atoms differ by 0.05 e or more.", "A Bader charge is not an oxidation state: in a salt it's usually smaller, and in an alloy it also counts how the atoms share the space.", "Our own script averages the atoms' charges, and gives any maximum of the density on a bond between two like atoms of a non-metal or metalloid to those atoms.", "The remaining notes are on the crystal's structure and ground state.", "In our tests on oxides, the gap in r²SCAN with a U missed measured ones by 0.5 eV on average, and was about as often too wide as too narrow.", "r²SCAN+U can choose the wrong magnetic order, or give one to a crystal that really has none."], "caution": "The crystal's structure or ground state is in some doubt; see the notes after the results.", "structure": {"cell": {"a": 7.369, "b": 10.094, "c": 8.204, "beta": 106.66}, "sites": [["K", "4e", 0.1746, 0.1755, 0.0527], ["V", "4e", 0.2355, 0.5998, 0.2622], ["P", "4e", 0.1366, 0.5977, 0.8316], ["P", "4e", 0.445, 0.6384, 0.6928], ["O", "4e", 0.0058, 0.0029, 0.2204], ["O", "4e", 0.0846, 0.7367, 0.7583], ["O", "4e", 0.1426, 0.592, 0.0157], ["O", "4e", 0.3191, 0.607, 0.5157], ["O", "4e", 0.346, 0.5639, 0.8201], ["O", "4e", 0.3581, 0.0784, 0.7701], ["O", "4e", 0.4597, 0.7161, 0.2416]], "relaxed_in": "r²SCAN+U (U = 1 eV on V)", "starting_structure": "a measured one from the Crystallography Open Database"}, "values": {"mean_charges_e": {"K": 0.9, "V": 2.08, "P": 3.88, "O": -1.54}, "charges_of_unlike_sites_e": {"O1": -1.53, "O2": -1.52, "O3": -1.51, "O4": -1.53, "O5": -1.6, "O6": -1.52, "O7": -1.53}, "mean_basin_volumes_Å3": {"K": 20.0, "V": 8.0, "P": 2.8, "O": 15.6}}, "ground_state": {"method": "r²SCAN+U", "program": "our DFT code", "energy_above_hull_meV_per_atom": 0, "magnetic_order": "ferromagnetic", "kind_of_order_is_decided_in_this_method": false}, "notes_on_the_results": {"notes": ["The basins leave out 2% of the cell, where the density is under 0.001 electrons per bohr³.", "The remaining notes are on the crystal's structure and ground state.", "The magnetic order is undecided, since the lowest states are too close to rank with confidence.", "The gap depends on the order: in r²SCAN+U and on the same k-points, another state, with opposed spins and no net moment, has a gap that is 0.06 eV wider."]}, "run_times": {"this_property": ["Our DFT code, r²SCAN+U single point with Bader charges (44 atoms, 72 k-points, spin-polarised): 2.5 min on 16 vCPUs (AMD EPYC)."]}}